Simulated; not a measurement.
{"subject": "A step of wet etching: the Ti–N bond of Ti(OOH)(OH)₂–NHTi(OH)₃, attacked in water by OH⁻, with 3 further water molecules", "context": "The cluster is a free molecule that stands for one site of titanium nitride in peroxide, with no lattice to hold it. A metal starts with at most four neighbours here, fewer than it has in many solids, and so may react far more easily than its film. Its levels include its uptake of water, which is taken to be fast, so they aren't like for like with a nonmetal's. It can take up only the case's own few waters, which it shares with any second metal, so it may still have too few. The etchant is met in TMAH, KOH and ammonia baths. Clusters and etchants are crossed systematically, so this needn't be a workable etch, and one step's rate isn't a film's etch rate.", "cluster_smiles": "O[O][Ti:1]([OH])([OH])[NH:2][Ti]([OH])([OH])[OH]", "etchant_smiles": "[OH-:3]", "numbered_atoms": "1 is the centre, 2 leaves it, and 3 or an atom like it attacks. Protons on N, O, S and halogens are free to move, so the names are of the starting forms.", "total_charge": -1, "method": {"search": "A learned potential (OrbMol-v2), with a correction for the solvent that we fitted to DFT, searched at random for the complexes, intermediates and saddles, with protons passing directly or by way of the other molecules. It kept only paths on which the named etchant breaks the named bond, though a water may bind the centre too, and which leave the cluster's other bonds whole. So an attack by another of the molecules, on another bond or on a capping group may be faster. It also left out structures with a further bridge to a metal, which can be much lower. Most of that search ran on a quicker network that we taught to copy the potential, which then refined the lowest. A second search tried more of the waters on each metal, and other ways of sharing them and their protons, at the minima and saddles of the likelier paths, and a third did so again at those that then seemed to decide the barrier. DFT converged those that seemed clearly lower, and ωB97M-V chose among them. B3LYP-D4 binds each of a metal's ligands about 10 kJ/mol more weakly than ωB97M-V. That, and its liking for H₃O⁺, were then allowed for in choosing those forms, the paths and the side wells. All structures are closed shells, so no path by way of radicals, or of the solid's own electrons and holes, was searched.", "structures_and_vibrations": "B3LYP-D4 in PySCF, in a C-PCM continuum of water with SMD's radii (but at least 2 Å for metals), then converged the lowest candidates, followed each saddle downhill to both its ends by relaxations in short steps, and gave the vibrations, by differences of its forces. Its basis is def2-SVP on H to F, and def2-TZVP on heavier atoms without the main groups' f functions, with diffuse functions on N, chalcogens and halogens. Every structure, vibration and energy here is from DFT or beyond. ", "energies": "Final energies are single points by PySCF, in the def2-TZVPD basis with density fitting, in SMD's continuum of water at 25 °C, with SMD18's radii for Br and I and at least 2 Å for each metal. Elements past Kr have def2's scalar-relativistic core potentials, and there is no other relativity, no spin–orbit coupling and no counterpoise correction. The second continuum is C-PCM, with 1.2 times the van der Waals radii (1.32 Å for H, and at least 2.4 Å for metals) and no surface tensions. The values in a vacuum are on the same structures. There most ions with two or more negative charges don't bind their last electrons, which only the basis holds in. CCSD(T) is a composite estimate of its basis limit in a vacuum, with ωB97M-V's solvation energy added: Hartree–Fock in quadruple zeta, MP2's correlation extrapolated from triple and quadruple zeta (both by PySCF), and Psi4's DLPNO-CCSD(T) less its local MP2 in triple zeta, with its normal cut-offs, but for a tight one on pairs and looser ones on triples. The bases are jun-cc-pV(n+d)Z for H, B to F and Al to Cl, cc-pwCVnZ for the d block, and aug-cc-pwCVnZ less its highest diffuse shell for the heavier p block, with core potentials from Cu on. The d block's outer cores and the heavier p block's d shells are correlated, and other cores are frozen. On 14 small reactions of ours, the local approximation was 0.014 eV (0.6% of their mean size) from canonical CCSD(T) on average, and at most 0.04 eV (3%), and bound every complex a little too weakly.", "charges_and_bond_orders": "Charges, Wiberg's bond orders (both in intrinsic atomic orbitals) and frontier levels are ωB97M-V's in SMD. Atoms are numbered by their lines in that point's own structure, and angles are in degrees.", "free_energies": "A free energy adds to each method's energy the zero-point and thermal terms of a rigid rotor and harmonic oscillator, with Grimme's free-rotor entropy for soft modes, at 1 mol/L. Each state is the lowest arrangement that was found for it, with no symmetry number or entropy of conformers, so values are for one bond. Changes of conformer and of hydrogen bonds, the moves of protons away from an intermediate's centre or within the reactants' and products' complexes, and a metal's uptake of water are all taken to be fast.", "barriers_and_rates": "The barrier is the largest rise in free energy along the path, from the separate reactants, their complex, or any intermediate that is reached before that rise's top. B3LYP-D4, with estimated thermal terms, judges which minima off the path are so reached. But where such a minimum seemed deep enough to raise the barrier, and its way in lay within about 30 kJ/mol of that top, ωB97M-V at 25 °C settles it for all methods. Every method's barrier is along the path that is lowest by ωB97M-V, which needn't be its own lowest. Rates are Eyring's, with no tunnelling or recrossing. The continuum is that of pure water at 25 °C at every temperature, which is a rough stand-in for a hot or concentrated bath, and its own entropy is counted in the energy. Bringing molecules together costs a gas's entropy here, so a barrier from the separate reactants probably grows too fast with temperature, by roughly 15 kJ/mol in 100 K, and these rates give no reliable activation energy."}, "known_errors": "These calculations missed their check against measurements, in every method. On 31 measured rates of molecules in water, ωB97M-V's barriers are 13 kJ/mol (17%) off on average, which is over a hundredfold in rate. It orders 49 of 53 clearly different pairs of molecules' rates rightly, but its differences are about as far off as the measured ones are large. Against 19 etch rates of Si, Ge and their compounds, each taken as one site's barrier, it's 27 kJ/mol (30%) off, and orders only 16 of 21 clear pairs rightly, so it doesn't predict selectivities. Its 22 activation energies are 30 kJ/mol (51%) too low on average. No molecule tested an oxidation, fluoride's attack on Si, or any bond of Si or Ge but Si–O, and nothing tested HfO₂, ZrO₂, a low-k film or any III–V compound but AlN. For metals, ωB97M-V's barriers are 15 kJ/mol (29%) too low on average for eight exchanges on dissolved Al and Ga. Against nine etch rates of metals' oxides they are 44 (54%) too low, and order only 8 of 14 clear pairs rightly. Water's own path also runs in such a bath, so a barrier above water's doesn't mean that this etchant slows the step. In our own tests, three new searches in place of the one, with an earlier and less thorough way of following them up, moved 102 barriers by 4 kJ/mol (6%) on average, 13 of them by over 10, and by at most 26. Converging and vibrating the structures again in a triple-zeta basis on every atom moved 21 smaller cases' barriers by 1.2 kJ/mol (1.4%) on average, and by at most 4. The forces leave out the grid's response. Adding it, on a finer grid, moved 34 structures' free energies by 0.3 kJ/mol on average (0.4% of a typical barrier), and by at most 3.", "separate_reactants": {"about": "The zero of every level is the cluster alone at 1 mol/L, and the etchant together with its waters at 1 mol/L, each in the continuum. The cluster's form has NH₂(Ti)(Ti) and O(Ti) in place of the named form's NH(Ti)(Ti) and OH(Ti), since none was found that is clearly lower by ωB97M-V. Its metal has taken up no more water there, so the other levels include any that it then binds.", "cluster": {"centre": "Ti3", "centre's_charge": 1.51, "centre's_neighbours": [{"atoms": "Ti3–N6", "group": "NH₂(Ti), which leaves", "length_ang": 2.068, "bond_order": 0.58, "charge": -0.94, "hydrogen_bonds_accepted": 0}, {"atoms": "Ti3–O1", "group": "OH(O)", "length_ang": 2.08, "bond_order": 0.37, "charge": -0.38, "hydrogen_bonds_accepted": 0, "angle_from_the_leaving_atom": 87}, {"atoms": "Ti3–O2", "group": "O(O)", "length_ang": 1.869, "bond_order": 0.8, "charge": -0.42, "hydrogen_bonds_accepted": 0, "angle_from_the_leaving_atom": 120}, {"atoms": "Ti3–O4", "group": "OH", "length_ang": 1.803, "bond_order": 1.06, "charge": -0.74, "hydrogen_bonds_accepted": 0, "angle_from_the_leaving_atom": 98}, {"atoms": "Ti3–O5", "group": "OH", "length_ang": 1.798, "bond_order": 1.06, "charge": -0.75, "hydrogen_bonds_accepted": 0, "angle_from_the_leaving_atom": 110}], "highest_filled_eV": -10.706, "lowest_empty_eV": 0.516}, "etchant_with_its_waters": {"molecules": "OH⁻ + 3 H₂O", "highest_filled_eV": -9.85}}, "mechanism": "hydrolysis, in which the metal's uptake of water isn't counted as a step of its own", "lowest_path_found": [{"point": "the reactants' complex", "molecules": "Ti₂H₁₀NO₉⁻ + 2 H₂O", "free_energy_at_25_C_kJ_per_mol": {"ωB97M-V": -50.5, "PBE0-D3(BJ)": -35.1, "r²SCAN-D4": -41.3, "LC-ωPBE-D3(BJ)": -43.2, "ωB97M-V in C-PCM": -54.3}, "energy_without_thermal_terms_by_ωB97M-V_kJ_per_mol": -153.7, "centre": "Ti3", "centre's_charge": 1.37, "centre's_neighbours": [{"atoms": "Ti3–N6", "group": "NH₂(Ti), which leaves", "length_ang": 2.133, "bond_order": 0.49, "charge": -0.96, "hydrogen_bonds_accepted": 0}, {"atoms": "Ti3–O2", "group": "O(O)", "length_ang": 1.933, "bond_order": 0.69, "charge": -0.52, "hydrogen_bonds_accepted": 0, "angle_from_the_leaving_atom": 89}, {"atoms": "Ti3–O4", "group": "OH", "length_ang": 1.972, "bond_order": 0.56, "charge": -0.85, "hydrogen_bonds_accepted": 2, "angle_from_the_leaving_atom": 86}, {"atoms": "Ti3–O5", "group": "O", "length_ang": 1.658, "bond_order": 1.86, "charge": -0.74, "hydrogen_bonds_accepted": 0, "angle_from_the_leaving_atom": 104}, {"atoms": "Ti3–O12", "group": "OH₂", "length_ang": 2.194, "bond_order": 0.29, "charge": -0.73, "hydrogen_bonds_accepted": 0, "angle_from_the_leaving_atom": 158}]}, {"point": "saddle 1", "what": "Between the two ends of its descents, Ti3–N6 breaks.", "unstable_mode_per_cm": "76i", "that_mode_mostly_changes": ["Ti3–N6"], "free_energy_at_25_C_kJ_per_mol": {"ωB97M-V": -26.7, "PBE0-D3(BJ)": -21.7, "r²SCAN-D4": -27.4, "LC-ωPBE-D3(BJ)": -17.6, "ωB97M-V in C-PCM": -39.3}, "energy_without_thermal_terms_by_ωB97M-V_kJ_per_mol": -113.9, "centre": "Ti3", "centre's_charge": 1.37, "centre's_neighbours": [{"atoms": "Ti3–N6", "group": "NH₂(Ti), which leaves", "length_ang": 3.026, "bond_order": 0.07, "charge": -0.96, "hydrogen_bonds_accepted": 0}, {"atoms": "Ti3–O1", "group": "OH(O)", "length_ang": 2.106, "bond_order": 0.32, "charge": -0.41, "hydrogen_bonds_accepted": 0, "angle_from_the_leaving_atom": 81}, {"atoms": "Ti3–O2", "group": "O(O)", "length_ang": 1.945, "bond_order": 0.6, "charge": -0.52, "hydrogen_bonds_accepted": 0, "angle_from_the_leaving_atom": 74}, {"atoms": "Ti3–O4", "group": "OH", "length_ang": 1.876, "bond_order": 0.85, "charge": -0.85, "hydrogen_bonds_accepted": 0, "angle_from_the_leaving_atom": 74}, {"atoms": "Ti3–O5", "group": "O", "length_ang": 1.673, "bond_order": 1.75, "charge": -0.74, "hydrogen_bonds_accepted": 1, "angle_from_the_leaving_atom": 177}, {"atoms": "Ti3–O13", "group": "OH₂", "length_ang": 2.048, "bond_order": 0.42, "charge": -0.74, "hydrogen_bonds_accepted": 0, "angle_from_the_leaving_atom": 83}]}, {"point": "the products' complex", "molecules": "TiH₉NO₅ + TiH₃O₅⁻ + H₂O", "free_energy_at_25_C_kJ_per_mol": {"ωB97M-V": -137.9, "PBE0-D3(BJ)": -121.8, "r²SCAN-D4": -141.1, "LC-ωPBE-D3(BJ)": -123.2, "ωB97M-V in C-PCM": -153.2}, "energy_without_thermal_terms_by_ωB97M-V_kJ_per_mol": -222.7, "centre": "Ti3", "centre's_charge": 1.46, "centre's_neighbours": [{"atoms": "Ti3–N6", "group": "NH₃(Ti), which leaves", "length_ang": 6.128, "bond_order": 0, "charge": -0.79, "hydrogen_bonds_accepted": 0}, {"atoms": "Ti3–O1", "group": "O(O)", "length_ang": 1.908, "bond_order": 0.66, "charge": -0.49, "hydrogen_bonds_accepted": 1}, {"atoms": "Ti3–O2", "group": "O(O)", "length_ang": 1.93, "bond_order": 0.62, "charge": -0.5, "hydrogen_bonds_accepted": 1}, {"atoms": "Ti3–O4", "group": "OH", "length_ang": 1.911, "bond_order": 0.71, "charge": -0.87, "hydrogen_bonds_accepted": 1}, {"atoms": "Ti3–O5", "group": "OH", "length_ang": 1.803, "bond_order": 1.05, "charge": -0.81, "hydrogen_bonds_accepted": 0}, {"atoms": "Ti3–O11", "group": "OH", "length_ang": 1.856, "bond_order": 0.89, "charge": -0.84, "hydrogen_bonds_accepted": 0}]}], "barrier": {"at_25_C_kJ_per_mol": {"ωB97M-V": 23.9, "PBE0-D3(BJ)": 13.4, "r²SCAN-D4": 13.9, "LC-ωPBE-D3(BJ)": 25.6, "ωB97M-V in C-PCM": 15.1}, "range_over_the_methods_kJ_per_mol": 12.2, "that_range_as_percent_of_ωB97M-V's_barrier": 51, "by_ωB97M-V_it_runs": "from the reactants' complex to saddle 1", "its_parts_by_ωB97M-V_kJ_per_mol": {"energy_in_a_vacuum": 16.4, "the_continuum": 23.4, "zero_point_energy": -12.5, "thermal_enthalpy": 1.8, "minus_T_times_entropy": -5.2}, "the_same_rise_by_the_structures'_B3LYP-D4_kJ_per_mol": 24.3}, "rates": [{"celsius": 25, "barrier_by_ωB97M-V_kJ_per_mol": 23.9, "log10_of_the_rate_per_second_with_1_mol_per_L_of_etchant": {"ωB97M-V": 8.6, "PBE0-D3(BJ)": 10.4, "r²SCAN-D4": 10.4, "LC-ωPBE-D3(BJ)": 8.3, "ωB97M-V in C-PCM": 10.2}}, {"celsius": 80, "barrier_by_ωB97M-V_kJ_per_mol": 23.2, "log10_of_the_rate_per_second_with_1_mol_per_L_of_etchant": {"ωB97M-V": 9.4, "PBE0-D3(BJ)": 11.0, "r²SCAN-D4": 10.9, "LC-ωPBE-D3(BJ)": 9.2, "ωB97M-V in C-PCM": 10.7}}], "net_reaction": {"about": "That bond's reaction with the neutral reagent, between separate molecules in the continuum with no explicit water, each at 1 mol/L but for water, which is pure. The form of O[O][Ti]([OH])([OH])[NH][Ti]([OH])([OH])[OH] that is used has NH₂(Ti)(Ti) and O(Ti) in place of the named form's NH(Ti)(Ti) and OH(Ti), since none was found that is clearly lower by ωB97M-V. The form of [NH2][Ti]([OH])([OH])[OH] that is used has NH₃(Ti) and O(Ti) in place of the named form's NH₂(Ti) and OH(Ti), since none was found that is clearly lower by ωB97M-V. Against eight measured equilibria, ωB97M-V's net reactions are 28 kJ/mol (109%) too favourable for the four in which HF replaces a borate's OH, and 6 (47%) off on average for the rest.", "smiles": "O + O[O][Ti]([OH])([OH])[NH][Ti]([OH])([OH])[OH] >> O[O][Ti]([OH])([OH])[OH] + [NH2][Ti]([OH])([OH])[OH]", "free_energy_at_25_C_kJ_per_mol": {"ωB97M-V": -48.9, "PBE0-D3(BJ)": -39.0, "r²SCAN-D4": -41.6, "LC-ωPBE-D3(BJ)": -44.3, "CCSD(T)": -53.8, "ωB97M-V in C-PCM": -49.7}, "energy_without_thermal_terms_by_ωB97M-V_kJ_per_mol": -28.7}, "starts_in_the_search": 11479, "series": ["Ti(OH)₂–NHTi(OH)₃, with OH or OOH on the centre, in which what changes is the number of OOH groups on the centre", "Ti(OOH)(OH)₂–NHTi(OH)₃ with each etchant"], "structures_ang": {"the separate cluster": ["O 0.306 1.453 1.541", "O -0.389 2.413 0.696", "Ti 0.699 1.477 -0.501", "O -0.212 1.579 -2.054", "O 2.331 2.186 -0.757", "N 0.823 -0.584 -0.375", "Ti -0.826 -1.591 0.425", "O -0.344 -3.295 0.944", "O -1.180 -0.556 1.719", "O -2.134 -1.607 -0.872", "H -0.382 0.675 1.721", "H -1.145 1.363 -2.215", "H 2.814 2.800 -0.179", "H 1.059 -0.968 -1.298", "H -0.162 -3.550 1.862", "H 1.618 -0.811 0.239", "H -2.877 -0.984 -0.896"], "the reactants' complex": ["O 1.848 1.161 -0.379", "O 2.560 0.155 0.400", "Ti 1.118 -0.724 1.341", "O -0.844 -0.675 1.540", "O 1.826 -1.774 2.410", "N 0.770 -1.924 -0.389", "Ti -0.359 -1.115 -2.014", "O -0.637 -2.286 -3.162", "O -1.890 -1.779 -0.568", "O 1.251 -0.188 -2.555", "O -1.468 0.436 -2.234", "O 1.046 1.041 2.642", "O -0.131 3.132 1.483", "O -1.887 1.513 0.255", "H 1.702 0.690 -1.258", "H -1.207 -0.851 2.421", "H 0.336 -2.798 -0.080", "H 1.688 -2.190 -0.756", "H -2.260 0.399 -2.790", "H -2.763 -1.403 -0.759", "H 1.980 -0.699 -2.936", "H -1.762 1.216 -0.681", "H 1.921 1.320 2.955", "H 0.633 1.856 2.226", "H -0.780 2.625 0.922", "H 0.493 3.528 0.855", "H -1.615 -1.405 0.329", "H -1.570 0.739 0.781"], "the products' complex": ["O 0.060 2.485 -0.877", "O -1.232 1.950 -1.337", "Ti 0.243 1.484 -2.491", "O 2.096 1.945 -2.569", "O 0.289 -0.317 -2.411", "N -1.631 -2.416 1.849", "Ti -0.044 -0.816 1.522", "O -1.849 0.181 0.543", "O 1.286 -1.842 2.326", "O 0.104 -1.704 -0.191", "O -0.413 1.976 -4.156", "O 0.937 0.666 0.999", "O 3.242 0.335 -0.554", "O -0.766 -0.100 3.111", "H -1.368 -3.322 1.451", "H 2.382 2.802 -2.220", "H -2.515 -2.147 1.411", "H -1.829 -2.582 2.838", "H 2.916 0.864 -1.316", "H 1.401 -1.757 3.285", "H -0.406 -2.493 -0.419", "H -0.762 2.861 -4.344", "H -2.331 0.703 1.202", "H 0.593 1.371 0.397", "H 0.241 -0.853 -1.556", "H 2.482 0.364 0.069", "H -1.496 -0.458 3.634", "H -1.632 0.823 -0.194"]}, "run_times": ["search by a learned potential (OrbMol-v2) plus a model of solvation (28 atoms): 681 s on 32 vCPUs (Intel Xeon).", "convergence of saddles, with the descents to their ends, by B3LYP-D4 in C-PCM water, in PySCF (28 atoms): 1,213 s on 16 vCPUs (Intel Xeon).", "relaxation of the lowest candidates by B3LYP-D4 in C-PCM water, in PySCF, 5 runs (28 atoms): 101 to 888 s each on 16 vCPUs (AMD EPYC, Intel Xeon).", "search by a learned potential (OrbMol-v2) plus a model of solvation, 9 runs (10 to 28 atoms): 38 to 668 s each on 16 vCPUs (AMD EPYC, Intel Xeon).", "vibrations by B3LYP-D4 in C-PCM water, in PySCF, 4 runs (28 atoms): 746 to 1,162 s each on 32 vCPUs (AMD EPYC).", "def2-TZVPD single points in PySCF, in four functionals in SMD water, and in ωB97M-V also in C-PCM and a vacuum, 6 runs (28 atoms): 922 to 1,159 s each on 8 vCPUs (AMD EPYC).", "relaxation of the lowest candidates by B3LYP-D4 in C-PCM water, in PySCF (17 atoms): 375 s on 8 vCPUs (AMD EPYC).", "vibrations by B3LYP-D4 in C-PCM water, in PySCF (17 atoms): 475 s on 16 vCPUs (AMD EPYC).", "relaxation of the lowest candidates by B3LYP-D4 in C-PCM water, in PySCF, 4 runs (3 to 11 atoms): 17 to 126 s each on 4 vCPUs (AMD EPYC).", "vibrations by B3LYP-D4 in C-PCM water, in PySCF, 4 runs (3 to 11 atoms): 7 to 189 s each on 4 vCPUs (AMD EPYC, Intel Xeon).", "search by a learned potential (OrbMol-v2) plus a model of solvation, 3 runs (3 to 10 atoms): 10 to 238 s each on 4 vCPUs (AMD EPYC).", "def2-TZVPD single points in PySCF, in four functionals in SMD water, and in ωB97M-V also in C-PCM and a vacuum, 5 runs (3 to 17 atoms): 18 to 660 s each on 4 vCPUs (AMD EPYC)."]}